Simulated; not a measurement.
{"material": "C2/m Nb₂Se(001) on Fm-3m Al(100)", "family": "joints between two conductors", "design": {"substrate": "Al", "film": "Nb2Se", "fit": 1}, "method": "One abrupt interface between two stoichiometric slabs in vacuum, at 0 K, with the film strained to the substrate. Indices are on the axes of each space group's standard setting. Each crystal was relaxed beforehand in r²SCAN+rVV10 in VASP. The learned potential PET-MAD ranked its faces and endings, and with D3 chose the arrangement, and but for magnetic metals and some other magnets set the film's thinning and inner displacements and each slab's far face, which DFT holds as they are. r²SCAN+rVV10 in our DFT code (PAW, 480 eV, dipole correction) relaxed up to 6 Å on each side of the interface, and the same atoms of each slab alone, for up to three pairs of endings. The values are those of the pair with the highest work of separation less the cost of its two cuts, which is the potential's less what the bare slabs gain in DFT.", "check_against_measurements": {"summary": "The works were compared with published values for 30 pairs. The 6 pairs of solid elements, whose values rest on estimated surface energies, were 0.27 J/m² off (root mean square), but the 24 of a metal on a carbide, nitride or boride, mostly measured as liquid drops and then raised by 28% (the median by which the solid metals' calculated surface energies exceed their liquids' measured surface tensions), were 1.3 J/m² too high on average, and their differences hardly beat predicting none (1.15 against 1.26 J/m²). The work functions of 41 faces, nearly all of elements, were 0.31 eV off, and 0.11 eV too low on average. Works between other compounds, and the distance, are unchecked. About a fifth of the library was added after this comparison: most of its magnets, ordered alloys and semimetals, every crystal of over 24 atoms, and those with Pr, Nd or a noble gas.", "properties": {"work of separation": {"bar": "missed, with an error in a change of 1.18 J/m², against a bar of 0.45 and 1.44 for predicting no change", "least_change_taken_as_resolved": "1.45 J/m²"}, "contact potential": {"bar": "missed, with an error in a change of 0.41 eV, against a bar of 0.30 and 0.82 for predicting no change", "least_change_taken_as_resolved": "0.45 eV"}}}, "warnings": ["Nothing tests how far the two crystals would react in time, or whether this interface could be grown. Other faces, endings or oxygen contents can give very different values."], "substrate": {"formula": "Al", "space_group": "Fm-3m", "lattice_lengths_A": [3.978, 3.978, 3.978], "face": "(100)", "cells_in_the_ending": 1, "outer_planes_before_relaxing": "Al, Al at 2.0 Å", "bare_work_function_eV": 4.37}, "film": {"formula": "Nb2Se", "space_group": "C2/m", "lattice_lengths_A": [13.995, 3.426, 9.312], "face": "(001)", "cells_in_the_ending": 1, "outer_planes_before_relaxing": "NbSe, Se at 0.6 Å, Nb₂ at 2.3 Å, Nb at 2.6 Å", "on_the_relaxed_bare_face": "each element's outermost atom lies at a depth of 0.0 Å for Se and 0.2 Å for Nb", "note": "The lattice lengths are the unstrained crystal's, and the bare levels the strained film's.", "bare_work_function_eV": 3.62}, "fit": "3 cells of Nb₂Se(001) on 9 of Al(100), with [130] along [011], in 71.2 Å² and 126 atoms; the film is strained by +2.4% and −3.4% in the plane and +0.6% along its normal", "values": {"work_of_separation_J_per_m2": 1.41, "shortest_distance_across_A": 2.78, "contact_potential_eV": -0.75}, "standard_errors": {}, "definitions": {"work_of_separation_J_per_m2": "The energy to part the interface into two relaxed slabs, with the film still strained.", "shortest_distance_across_A": "The shortest distance between an atom of the substrate and one of the film.", "contact_potential_eV": "The film's work function less the substrate's, on the bare faces that join."}, "search": ["the learned potential PET-MAD, with D3's dispersion, relaxed 32 placings, and has a work of separation of 1.58 J/m² for this one", "Nb₂Se ends, before relaxing and in one cell of its face, in NbSe, Se at 0.6 Å, Nb₂ at 2.3 Å, Nb at 2.6 Å"], "other_endings": [], "bonding": "shortest distance across 2.78 Å (Nb–Al, the film's atom first); contacts within 1.17 times their covalent radii and 0.7 Å of both atoms' shortest: Nb–Al 14.0 per nm² at 2.78–3.18 Å", "structure": {"cell_A": [[-8.438, 0.0, 0.0], [-2.813, -8.438, 0.0], [0.0, 0.0, 43.2]], "symbols": "Al Al Al Al Al Al Al Al Al Al Al Al Al Al Al Al Al Al Al Al Al Al Al Al Al Al Al Al Al Al Al Al Al Al Al Al Al Al Al Al Al Al Al Al Al Al Al Al Al Al Al Al Al Al Nb Se Se Nb Nb Nb Nb Nb Nb Se Se Nb Nb Se Se Nb Nb Nb Nb Nb Nb Se Se Nb Nb Se Se Nb Nb Nb Nb Nb Nb Se Se Nb Nb Se Se Nb Nb Nb Nb Nb Nb Se Se Nb Nb Se Se Nb Nb Nb Nb Nb Nb Se Se Nb Nb Se Se Nb Nb Nb Nb Nb Nb Se Se Nb", "substrate_atoms": 54, "positions_from_the_learned_potential_A": [[-7.03, -4.22, 7.24], [-8.44, -5.63, 9.27], [-7.03, -4.22, 11.29], [-8.44, -5.62, 13.28], [-6.97, -4.25, 15.31], [-8.44, -5.63, 17.22], [-7.03, -1.41, 7.24], [-8.44, -2.81, 9.27], [-7.03, -1.41, 11.29], [-8.44, -2.8, 13.3], [-7.03, -1.39, 15.31], [-8.34, -2.84, 17.19], [-4.22, -4.22, 7.24], [-5.63, -5.63, 9.27], [-4.22, -4.22, 11.29], [-5.61, -5.62, 13.3], [-4.17, -4.21, 15.36], [-5.63, -5.66, 17.35], [-4.22, -1.41, 7.24], [-5.63, -2.81, 9.27], [-4.22, -1.41, 11.29], [-5.64, -2.82, 13.3], [-4.23, -1.39, 15.3], [-5.53, -2.79, 17.29], [-7.03, -7.04, 7.24], [-5.63, -0.0, 9.27], [-7.03, -7.03, 11.29], [-5.62, -0.01, 13.29], [-7.06, -7.04, 15.25], [-8.56, -8.41, 17.3], [-1.41, -4.22, 7.24], [-2.82, -5.63, 9.27], [-1.41, -4.22, 11.29], [-2.83, -5.64, 13.29], [-9.84, -4.22, 15.25], [-2.78, -5.58, 17.38], [-1.41, -1.41, 7.24], [-2.82, -2.81, 9.27], [-1.41, -1.41, 11.29], [-2.83, -2.82, 13.3], [-1.41, -1.41, 15.31], [-2.71, -2.8, 17.37], [-4.22, -7.04, 7.24], [-2.82, -0.0, 9.27], [-4.22, -7.03, 11.29], [-5.61, -8.43, 13.3], [-4.27, -7.03, 15.36], [-2.96, -0.01, 17.3], [-9.85, -7.04, 7.24], [-0.0, -0.0, 9.27], [-9.84, -7.03, 11.29], [-8.43, -0.0, 13.31], [-9.89, -7.0, 15.3], [-2.89, -8.4, 17.29], [-6.21, -8.19, 35.74], [-4.09, -2.3, 35.96], [-3.62, -8.43, 35.57], [-5.63, -1.38, 33.91], [-2.74, -1.34, 33.68], [-4.62, -7.02, 33.5], [-4.62, -2.71, 31.57], [-6.56, -8.42, 31.38], [-3.67, -8.42, 31.16], [-5.6, -1.32, 29.57], [-5.15, -7.4, 29.16], [-3.04, -1.54, 28.99], [-5.9, -8.0, 26.71], [-3.79, -2.13, 26.53], [-3.34, -8.22, 26.13], [-5.27, -1.11, 24.53], [-2.38, -1.11, 24.32], [-4.32, -6.81, 24.13], [-4.29, -2.47, 22.22], [-6.23, -8.19, 22.01], [-3.34, -8.19, 21.83], [-5.28, -1.09, 20.18], [-4.77, -7.16, 19.86], [-2.71, -1.31, 19.73], [-8.08, -5.38, 35.74], [-8.78, -7.93, 35.96], [-5.5, -5.61, 35.57], [-10.32, -7.01, 33.91], [-7.43, -6.97, 33.68], [-6.5, -4.2, 33.5], [-9.31, -8.34, 31.57], [-8.44, -5.61, 31.38], [-5.55, -5.61, 31.16], [-10.29, -6.94, 29.57], [-7.03, -4.59, 29.16], [-7.73, -7.16, 28.99], [-7.77, -5.18, 26.71], [-8.48, -7.75, 26.53], [-5.22, -5.4, 26.13], [-9.96, -6.74, 24.53], [-7.07, -6.74, 24.32], [-6.2, -4.0, 24.13], [-8.96, -8.11, 22.19], [-8.1, -5.39, 21.99], [-5.24, -5.35, 21.81], [-9.9, -6.7, 20.19], [-6.77, -4.39, 19.8], [-7.34, -7.01, 19.39], [-1.52, -2.56, 35.74], [-2.22, -5.12, 35.96], [-7.37, -2.8, 35.57], [-3.76, -4.2, 33.91], [-9.3, -4.15, 33.68], [-8.37, -1.39, 33.5], [-2.74, -5.53, 31.57], [-1.87, -2.8, 31.38], [-7.42, -2.8, 31.16], [-3.72, -4.13, 29.57], [-8.9, -1.78, 29.16], [-9.6, -4.35, 28.99], [-1.21, -2.37, 26.71], [-1.92, -4.94, 26.53], [-7.09, -2.59, 26.13], [-3.4, -3.92, 24.53], [-8.94, -3.92, 24.32], [-8.07, -1.19, 24.13], [-2.39, -5.31, 22.2], [-1.52, -2.58, 22.01], [-7.1, -2.55, 21.8], [-3.44, -3.9, 20.25], [-8.57, -1.58, 19.78], [-9.41, -4.15, 19.37]], "relaxed_positions_A": [[-7.03, -4.22, 7.24], [-8.44, -5.63, 9.27], [-7.03, -4.22, 11.29], [-8.44, -5.63, 13.24], [-6.99, -4.25, 15.24], [-8.46, -5.64, 17.19], [-7.03, -1.41, 7.24], [-8.44, -2.81, 9.27], [-7.03, -1.41, 11.29], [-8.44, -2.8, 13.25], [-7.03, -1.4, 15.25], [-8.33, -2.85, 17.14], [-4.22, -4.22, 7.24], [-5.63, -5.63, 9.27], [-4.22, -4.22, 11.29], [-5.62, -5.61, 13.26], [-4.17, -4.21, 15.29], [-5.66, -5.65, 17.25], [-4.22, -1.41, 7.24], [-5.63, -2.81, 9.27], [-4.22, -1.41, 11.29], [-5.63, -2.82, 13.27], [-4.22, -1.39, 15.23], [-5.52, -2.82, 17.19], [-7.03, -7.04, 7.24], [-5.63, -0.0, 9.27], [-7.03, -7.03, 11.29], [-5.63, -0.01, 13.25], [-7.07, -7.04, 15.19], [-8.55, -8.42, 17.24], [-1.41, -4.22, 7.24], [-2.82, -5.63, 9.27], [-1.41, -4.22, 11.29], [-2.82, -5.64, 13.26], [-9.83, -4.22, 15.19], [-2.8, -5.6, 17.29], [-1.41, -1.41, 7.24], [-2.82, -2.81, 9.27], [-1.41, -1.41, 11.29], [-2.83, -2.82, 13.26], [-1.42, -1.43, 15.24], [-2.68, -2.81, 17.32], [-4.22, -7.04, 7.24], [-2.82, -0.0, 9.27], [-4.22, -7.03, 11.29], [-5.62, -8.43, 13.26], [-4.27, -7.04, 15.29], [-2.96, -0.01, 17.27], [-9.85, -7.04, 7.24], [-0.0, -0.0, 9.27], [-9.84, -7.03, 11.29], [-8.43, -0.0, 13.28], [-9.88, -7.01, 15.25], [-2.9, -8.41, 17.19], [-6.22, -8.17, 35.73], [-4.1, -2.29, 35.94], [-3.63, -8.41, 35.56], [-5.64, -1.37, 33.89], [-2.75, -1.32, 33.67], [-4.63, -7.0, 33.49], [-4.63, -2.7, 31.55], [-6.57, -8.4, 31.36], [-3.68, -8.4, 31.15], [-5.61, -1.3, 29.55], [-5.16, -7.39, 29.15], [-3.05, -1.52, 28.98], [-5.91, -7.98, 26.7], [-3.8, -2.11, 26.52], [-3.35, -8.2, 26.12], [-5.28, -1.09, 24.52], [-2.39, -1.09, 24.31], [-4.34, -6.79, 24.1], [-4.27, -2.48, 22.24], [-6.21, -8.17, 21.99], [-3.33, -8.19, 21.83], [-5.24, -1.06, 20.22], [-4.77, -7.16, 19.85], [-2.68, -1.3, 19.72], [-8.09, -5.36, 35.73], [-8.79, -7.91, 35.94], [-5.51, -5.59, 35.56], [-10.33, -6.99, 33.89], [-7.44, -6.95, 33.67], [-6.51, -4.19, 33.49], [-9.32, -8.32, 31.55], [-8.45, -5.59, 31.36], [-5.56, -5.59, 31.15], [-10.3, -6.92, 29.55], [-7.04, -4.57, 29.15], [-7.74, -7.14, 28.98], [-7.79, -5.17, 26.7], [-8.49, -7.74, 26.52], [-5.23, -5.39, 26.12], [-9.97, -6.72, 24.52], [-7.08, -6.72, 24.31], [-6.22, -3.98, 24.1], [-8.95, -8.1, 22.21], [-8.1, -5.37, 21.97], [-5.25, -5.36, 21.81], [-9.89, -6.69, 20.2], [-6.76, -4.38, 19.81], [-7.33, -6.98, 19.41], [-1.53, -2.55, 35.73], [-2.23, -5.1, 35.94], [-7.38, -2.78, 35.56], [-3.77, -4.18, 33.89], [-9.31, -4.14, 33.67], [-8.38, -1.37, 33.49], [-2.76, -5.51, 31.55], [-1.88, -2.78, 31.36], [-7.43, -2.78, 31.15], [-3.73, -4.11, 29.55], [-8.91, -1.76, 29.15], [-9.61, -4.33, 28.98], [-1.22, -2.35, 26.7], [-1.93, -4.92, 26.52], [-7.1, -2.57, 26.12], [-3.41, -3.91, 24.52], [-8.95, -3.91, 24.31], [-8.09, -1.17, 24.1], [-2.38, -5.31, 22.21], [-1.52, -2.57, 21.98], [-7.11, -2.57, 21.8], [-3.42, -3.9, 20.25], [-8.56, -1.58, 19.79], [-9.37, -4.13, 19.41]], "largest_force_eV_per_A": 0.016}, "run_times": ["structure search with the learned potential PET-MAD and D3 (126 atoms): 118 s on 16 vCPUs (AMD EPYC).", "r²SCAN+rVV10 relaxation of a slab in our DFT code, 3 runs (54 to 126 atoms): 25 to 192 s each on 16 vCPUs (AMD EPYC, Intel Xeon).", "r²SCAN+rVV10 single point of a slab in our DFT code, 3 runs (54 to 126 atoms): 17 to 217 s each on 16 vCPUs (AMD EPYC)."]}